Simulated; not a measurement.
{"formula": "Pb2ZrTiO6", "space_group": "Pm", "property": "relaxed structure and formation energy", "method": {"name": "r²SCAN", "program": "dft", "known_error": "On oxides and halides in our tests, it missed measured formation enthalpies by 0.07 eV per atom and volumes by 1% on average. Its competing phases and elements may have used any of our builds. Put on one zero, their energies agreed within 0.13 meV per atom in nine of ten, but about one magnetic run in fifty ended in another state."}, "notes": ["The values with spin–orbit coupling rest on a further run, with no atom moved. All the others leave it out. In our tests on four compounds of Pb, formation energies lay 0.12 eV per atom below measured enthalpies on average without the coupling, and 0.03 below with it.", "The hull is built from a list of measured and predicted phases of these elements, in the same method. Most of those were relaxed by a learned potential and then loosely by DFT, which in a few left the potential's cell as it was.", "In our tests the cohesive energies of 22 transition metals missed by 0.4 eV per atom on average, and a compound carries its elements' errors in proportion.", "Without spin–orbit coupling, which lowers free atoms of Tl, Pb, Bi and Po, the cohesive energy is too high.", "A label such as Pb1 counts that element's sites, in the structure's order.", "The formation energy is relative to fcc Pb, ω-Zr (lower in r²SCAN than its usual form), ω-Ti (lower in r²SCAN than its usual form) and O₂ molecules.", "The gap in r²SCAN is typically 20 to 30% too narrow, by our tests.", "With spin–orbit coupling a gap in r²SCAN is usually too narrow, so it needn't be nearer the real one than the gap without."], "caution": "Some of these results are doubtful; see the notes after them.", "values": {"formation_energy_eV_per_atom": -2.615, "energy_above_hull_meV_per_atom": 30, "cohesive_energy_eV_per_atom": 5.92, "band_gap_eV": 2.76, "gap_is_direct": true, "least_direct_gap_eV": 2.76, "density_g_per_cm3": 7.85, "volume_Å3_per_atom": 13.73, "magnetic_order": "none", "formation_energy_with_spin_orbit_eV_per_atom": -2.551, "band_gap_with_spin_orbit_eV": 2.66, "least_direct_gap_with_spin_orbit_eV": 2.66, "dimensions_of_bonding": 3, "is_polar": true, "nearest_neighbours_Å": {"Ti–O": 1.74, "Zr–O": 1.95, "Pb–O": 2.41}, "neighbours": {"Pb1 and Pb4": "7 O at 2.42 to 2.96 Å [1 more O at 3.07 to 3.12 Å]", "Pb2 and Pb3": "8 O at 2.41 to 3.06 Å [more O from 3.22 Å]", "Zr1 and Zr4": "6 O (5 at 1.95 to 2.13 and 1 at 2.41 Å) [ZrO₆ octahedron, uneven bonds, angles 78 to 102°]", "Zr2 and Zr3": "6 O at 1.96 to 2.29 Å [ZrO₆ octahedron, uneven bonds, angles 78 to 101°]", "Ti1 and Ti4": "6 O (5 at 1.77 to 2.05 and 1 at 2.38 to 2.42 Å) [TiO₆ octahedron, uneven bonds, angles 76 to 102°]", "Ti2": "6 O (4 at 1.80 to 1.95 and 2 at 2.20 to 2.35 Å) [TiO₆ octahedron, uneven bonds, angles 76 to 103°]", "Ti3": "6 O (5 at 1.74 to 2.16 and 1 at 2.57 Å) [TiO₆ octahedron, uneven bonds, angles 76 to 104°]", "O1": "1 Zr at 1.95 Å, 1 Ti at 2.38 Å and 2 Pb at 2.64 Å", "O2": "2 Zr at 2.00 and 2.29 Å (179° apart) and 4 Pb (2 at 2.79 and 2 at 2.93 Å)", "O3 and O4": "2 Zr at 2.02 to 2.07 Å (158 to 163° apart) and 2 Pb at 2.58 to 2.61 Å", "O5": "2 Zr at 1.96 and 2.26 Å (173° apart) and 2 Pb at 2.76 Å", "O6": "1 Ti at 1.77 Å, 1 Zr at 2.41 Å (Ti–O–Zr 179°) and 2 Pb at 2.91 Å", "O7, O8, O15, O16, O17, O19 and O20": "1 Ti at 1.93 to 2.05 Å, 1 Zr at 2.07 to 2.15 Å (Ti–O–Zr 159 to 163°) and 2 Pb at 2.41 to 2.70 Å", "O9": "1 Ti at 1.80 Å, 1 Zr at 2.41 Å (Ti–O–Zr 175°) and 4 Pb (2 at 2.82 and 2 at 3.00 Å)", "O10 and O12": "2 Ti (1 at 1.74 to 1.91 and 1 at 2.16 to 2.42 Å) (Ti–O–Ti 160 to 175°) and 2 Pb at 2.50 to 2.79 Å", "O11": "2 Ti at 1.93 and 2.20 Å (159° apart) and 2 Pb at 2.45 Å", "O13": "1 Zr at 1.96 Å, 1 Ti at 2.35 Å (Zr–O–Ti 174°) and 4 Pb (2 at 2.65 and 2 at 2.97 Å)", "O14": "2 Ti at 1.78 and 2.57 Å and 4 Pb (2 at 2.68 and 2 at 2.96 Å)", "O18": "1 Ti at 1.95 Å, 1 Zr at 2.11 Å (Ti–O–Zr 160°) and 2 Pb at 2.42 and 2.72 Å"}, "shortest_distances_of_other_pairs_Å": {"Pb–Ti": 3.34, "Pb–Zr": 3.37, "Pb–Pb": 3.74, "Zr–Ti": 4.0}, "lowest_mixture_of_other_formulas": [{"formula": "PbTiO3", "space_group": "P4mm", "share_of_atoms": 0.5, "formation_energy_eV_per_atom": -2.544, "structure_is_from": "the Materials Project"}, {"formula": "ZrO2", "space_group": "P2_1/c", "share_of_atoms": 0.3, "formation_energy_eV_per_atom": -3.742, "structure_is_from": "the Materials Project"}, {"formula": "PbO", "space_group": "P4/nmm", "share_of_atoms": 0.2, "formation_energy_eV_per_atom": -1.248, "structure_is_from": "the Materials Project"}], "energy_above_that_mixture_meV_per_atom": 30}, "structure": {"cell": {"a": 8.503, "b": 7.999, "c": 8.078, "beta": 90.84}, "sites": [["Pb", "2c", 0, 0.2415, 0], ["Pb", "2c", -0.0015, 0.25, 0.4959], ["Pb", "2c", 0.5007, 0.2615, 0.4996], ["Pb", "2c", 0.4985, 0.2661, -0.0042], ["Zr", "1a", 0.2813, 0, 0.2325], ["Zr", "1a", 0.2825, 0, 0.7335], ["Zr", "1a", 0.7782, 0, 0.7344], ["Zr", "1b", 0.7793, 0.5, 0.2343], ["Ti", "1a", 0.7735, 0, 0.2361], ["Ti", "1b", 0.2739, 0.5, 0.2429], ["Ti", "1b", 0.2676, 0.5, 0.74], ["Ti", "1b", 0.7783, 0.5, 0.7367], ["O", "1a", 0.0519, 0, 0.2161], ["O", "1a", 0.0479, 0, 0.7321], ["O", "1a", 0.3282, 0, 0.9813], ["O", "1a", 0.3175, 0, 0.4806], ["O", "1a", 0.5477, 0, 0.7182], ["O", "1a", 0.5648, 0, 0.2332], ["O", "1a", 0.8192, 0, 0.4724], ["O", "1a", 0.8107, 0, 0.9886], ["O", "1b", 0.0629, 0.5, 0.2282], ["O", "1b", 0.0627, 0.5, 0.7277], ["O", "1b", 0.3138, 0.5, 0.9741], ["O", "1b", 0.3119, 0.5, 0.4768], ["O", "1b", 0.549, 0.5, 0.2232], ["O", "1b", 0.5694, 0.5, 0.7229], ["O", "1b", 0.8205, 0.5, 0.4879], ["O", "1b", 0.8152, 0.5, 0.9735], ["O", "2c", 0.3165, 0.2621, 0.7241], ["O", "2c", 0.3152, 0.2611, 0.2226], ["O", "2c", 0.8173, 0.2426, 0.2282], ["O", "2c", 0.817, 0.2589, 0.7246]], "relaxed_in": "r²SCAN", "before_relaxation": {"source": "a calculated one from the Open Quantum Materials Database", "space_group": "Pm", "cell": {"a": 8.171, "b": 8.046, "c": 8.224, "beta": 90.79}, "sites": [["Pb", "2c", 0, 0.2498, 0], ["Pb", "2c", 0.0197, 0.267, 0.5151], ["Pb", "2c", 0.502, 0.2605, 0.4976], ["Pb", "2c", 0.5177, 0.2508, 0.014], ["Zr", "1a", 0.2679, 0, 0.2357], ["Zr", "1a", 0.2792, 0, 0.7356], ["Zr", "1a", 0.7778, 0, 0.7324], ["Zr", "1b", 0.7777, 0.5, 0.2414], ["Ti", "1a", 0.7747, 0, 0.2427], ["Ti", "1b", 0.2744, 0.5, 0.2402], ["Ti", "1b", 0.2738, 0.5, 0.7517], ["Ti", "1b", 0.7642, 0.5, 0.739], ["O", "1a", 0.022, 0, 0.2493], ["O", "1a", 0.0333, 0, 0.6771], ["O", "1a", 0.2571, 0, 0.9793], ["O", "1a", 0.3313, 0, 0.4774], ["O", "1a", 0.5334, 0, 0.7521], ["O", "1a", 0.542, 0, 0.1858], ["O", "1a", 0.7526, 0, 0.4656], ["O", "1a", 0.8226, 0, 0.978], ["O", "1b", 0.0425, 0.5, 0.2254], ["O", "1b", 0.0457, 0.5, 0.7114], ["O", "1b", 0.2826, 0.5, 0.9728], ["O", "1b", 0.2997, 0.5, 0.4662], ["O", "1b", 0.5287, 0.5, 0.2095], ["O", "1b", 0.5379, 0.5, 0.7263], ["O", "1b", 0.7879, 0.5, 0.4873], ["O", "1b", 0.8004, 0.5, 0.9684], ["O", "2c", 0.2899, 0.261, 0.7074], ["O", "2c", 0.3003, 0.2585, 0.2211], ["O", "2c", 0.7843, 0.2428, 0.2077], ["O", "2c", 0.8042, 0.2605, 0.7226]]}}, "notes_on_the_results": {"notes": ["DFT reaches this structure both by itself and after a learned potential has taken the relaxation's first steps. No distortion of lower symmetry was looked for, except any that an order of spins or orbitals brings, so the crystal may be unstable against one.", "The crystal's relaxation moved far from the starting structure.", "Through its 7 O, Pb1 shares faces with 2 Pb, 2 Zr and 1 Ti, edges with 2 Pb and 1 Ti, and corners with 3 Pb, 2 Zr and 1 Ti. Through their 8 O, Pb2 and Pb3 each share faces with 3 Pb, 2 Zr and 2 Ti, an edge with 1 Pb, and corners with 3 Pb, 2 Zr and 2 Ti. Through its 7 O, Pb4 shares faces with 2 Pb, 1 Zr and 2 Ti, edges with 2 Pb and 1 Zr, and corners with 3 Pb, 1 Zr and 2 Ti. Through its 6 O, each Zr shares faces with 2 to 4 Pb, edges with 0 to 2 Pb, and corners with 2 to 4 Pb, 0 to 4 Zr (Zr–O–Zr 158 to 179°) and 2 to 6 Ti. Through its 6 O, each Ti shares faces with 2 to 4 Pb, edges with 0 to 2 Pb, and corners with 2 to 4 Pb, 2 to 6 Zr and 0 to 4 Ti (Ti–O–Ti 159 to 175°).", "Another structure of this formula, one from the Materials Project in space group P4mm, lies 8 meV per atom below the crystal. That structure has a formation energy of −2.623 eV per atom and 13.8 Å³ per atom, and is listed with 10 atoms in its primitive cell. On its own mesh of k-points, that structure's gap is 2.8 eV in r²SCAN.", "No moments survive from a start with parallel spins.", "The band gap is direct, at Γ. The conduction bands are as low at the zone-boundary point k = (0.5, 0, 0), to within 0.01 eV. Here k is in the reciprocal axes of the conventional cell.", "Its band edges weren't searched for again with spin–orbit coupling, so its gap with that may be too wide."]}, "run_times": {"relaxation_and_ground_state": ["The learned potential PET-MAD, first guess at the structure, which DFT may not use (40 atoms): 17 s on 4 vCPUs (AMD EPYC).", "r²SCAN single point, 2 runs (40 atoms, 3×3×3 k-mesh, spin-polarised): 26 to 27 s each on 16 vCPUs (AMD EPYC).", "r²SCAN single point (40 atoms, 16 k-points): 21 s on 4 vCPUs (AMD EPYC).", "r²SCAN relaxation, 4 runs (40 atoms): from 22 s (16 k-points, 6 steps) to 56 s (3×3×3 k-mesh, 13 steps) on 16 vCPUs (AMD EPYC), summing to 2.7 min.", "r²SCAN single point with band energies, 2 runs (40 atoms, 3×3×3 k-mesh): 20 s (bands at 10 k-points) and 43 s (bands at 54 k-points) on 16 vCPUs (AMD EPYC).", "r²SCAN+SOC single point with band energies (40 atoms, 16 k-points, bands at 13 k-points): 59 s on 16 vCPUs (AMD EPYC).", "Together these used 92 vCPU-minutes."]}}